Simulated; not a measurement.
{"formula": "Y3PtO", "space_group": "Cmcm", "property": "Bader charges", "method": {"name": "r²SCAN, with Bader's analysis of an all-electron density by linearised augmented plane waves (LAPW), on the structure that was relaxed by PAW", "program": "The DFT code, after a first analysis in the DFT code", "known_error": "LAPW is used since a first analysis by PAW showed a very flat density between the atoms. There a small change of the density can create, remove or multiply the electrons outside the atoms, and the DFT code warns that even a small error or strain can change an atom's charge by over 1 e. We give no figure for LAPW's own error, and these values are for one functional, one volume and one k-mesh, and for its default basis. A larger basis can still change or remove a faint maximum."}, "notes": ["Sites are numbered by element in the order of the structure's list, and are given only where an element's atoms differ by 0.05 e or more.", "A Bader charge is not an oxidation state: in a salt it's usually smaller, and in an alloy it also counts how the atoms share the space.", "Our own script averages the atoms' charges, and gives any maximum of the density on a bond between two like atoms of a non-metal or metalloid to those atoms.", "Electrons between the atoms, as in an electride, count as an atom's unless the density has a maximum there.", "The values leave out spin–orbit coupling."], "structure": {"cell": {"a": 3.665, "b": 12.1, "c": 9.333}, "sites": [["Y", "4c", 0, 0.0653, 0.25], ["Y", "8f", 0, 0.369, 0.0655], ["Pt", "4c", 0, 0.7489, 0.25], ["O", "4a", 0, 0, 0]], "relaxed_in": "r²SCAN", "starting_structure": "a calculated one from the Alexandria database"}, "values": {"mean_charges_e": {"Y": 1.5, "Pt": -2.8, "O": -1.56}, "charges_of_unlike_sites_e": {"Y1": 1.42, "Y2": 1.53}, "mean_basin_volumes_Å3": {"Y": 17.1, "Pt": 36.7, "O": 14.4}, "electrons_outside_the_atoms_per_formula_unit": 0.13}, "ground_state": {"method": "r²SCAN", "program": "dft", "energy_above_hull_meV_per_atom": 63, "magnetic_order": "none"}, "notes_on_the_results": {"notes": ["The density has maxima away from the nuclei, whose 0.13 electrons per formula unit belong to no atom.", "Those maxima are faint: on the way to a nearby nucleus the density falls by at most 0.47%. The charges of a formula unit's atoms add up to the electrons outside the atoms, and so depend on them too.", "No other run in this record confirms LAPW's figures."]}, "run_times": {"this_property": ["r²SCAN single point with Bader charges (10 atoms, 432 k-points): 36 s on 4 vCPUs (AMD EPYC).", "r²SCAN all-electron LAPW single point with Bader charges (10 atoms, 432 k-points): 2.4 min on 4 vCPUs (Intel Xeon).", "Together these used 12 vCPU-minutes."]}}